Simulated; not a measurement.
{"formula": "HgO", "space_group": "P3_221", "property": "band gap", "method": {"name": "HSE06, without phonons or spin–orbit coupling, but for the values that name the coupling", "program": "dft", "known_error": "In our tests on 150 semiconductors to which it gave 1 to 4 eV, HSE06 missed the measured gap by 0.3 eV on average, and was up to about 1 eV too narrow in ionic ones."}, "notes": ["HSE06's band edges were sought on its k-mesh, at points where the ground state's bands lie at or near their edges, and where its own levels pointed to a narrower gap. So a place that symmetry doesn't fix is usually taken from those bands, and is only rough.", "The change that spin–orbit coupling makes to the gap is from HSE06 made self-consistent with it.", "Coordinates of k are in the reciprocal axes of the conventional cell."], "values": {"band_gap_eV": 2.42, "gap_type": "indirect", "valence_top_at": "near k = (0.2, 0, 0.4)", "conduction_bottom_at": "Γ", "least_direct_gap_eV": 2.6, "least_direct_gap_at": "near k = (0, 0, 0.1)", "band_gap_with_spin_orbit_eV": 2.41, "least_direct_gap_with_spin_orbit_eV": 2.61}, "measured": ["Measured on HgO (montroydite, Pnma): band gap 1.9 eV.", "Measured on HgO (Pnma): band gap 2.19 eV (photoconductivity)."], "structure": {"cell": {"a": 3.567, "c": 8.732}, "sites": [["Hg", "3a", 0.2426, 0, "2/3"], ["O", "3b", 0.537, 0, "1/6"]], "relaxed_in": "r²SCAN+rVV10", "starting_structure": "a calculated one from the Materials Project"}, "ground_state": {"method": "r²SCAN+rVV10", "program": "dft", "energy_above_hull_meV_per_atom": 0, "band_gap_eV": 1.57, "band_gap_with_spin_orbit_eV": 1.55, "magnetic_order": "none"}, "run_times": {"this_property": ["HSE06 single point with band energies, 2 runs (6 atoms): 24 s (50 k-points, bands at 2 k-points) and 37 s (144 k-points, bands at 4 k-points) on 16 vCPUs.", "HSE06+SOC single point with band energies (6 atoms, 50 k-points, bands at 2 k-points): 57 s on 16 vCPUs (AMD EPYC).", "Together these used 31 vCPU-minutes."]}}